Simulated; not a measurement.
{"material": "amorphous ZrO₂", "defect": "N in place of O", "method": "These results are calculated by density functional theory, in the hybrid HSE06 unless a key names another functional. The film is modelled by 6 periodic cells, with no surface, which were chosen from 12 for a low energy and a wide gap. First the learned potential PET-MAD-S 1.6 quenched them from the melt at about 70 K/ps, with springs to keep hot anions from pairing. r²SCAN then aged each by keeping whichever of over 100 local disturbances lowered it, and r²SCAN+rVV10 relaxed it to zero stress. Plain r²SCAN then relaxed its atoms once more. Each site is a random O atom of a cell. The film only relaxes about the defect, and isn't melted or annealed with it, so an impurity that was there during growth may be bonded otherwise. Our plane-wave PAW DFT code relaxed each charge at fixed volume and spin, first in r²SCAN (500 eV) from distorted starts and from the neighbouring charges' structures, and then in HSE06 (450 eV) from the best of those, at Γ. Spin–orbit coupling and zero-point motion are left out. Charged cells have Kumagai and Oba's correction, and vertical levels that of Gake et al., both in our own code, with the film's dielectric constants from perturbation theory in r²SCAN, at Γ in one to three of its cells.", "known_error": "In our tests, mostly on vacancies, H and main-group guests in oxides and nitrides, a site's thermodynamic level in HSE06 moved by 0.05 eV in VASP at the same structures (root mean square), by 0.2 in a cell four times as large, and by 0.2 with 60% more starts, which moved a mean of six sites by 0.1. Most hardly moved, and a few by 1 eV or more. Those starts moved HSE06's vertical levels by 0.4 eV, and formation energies in both HSE06 and r²SCAN by 0.2, apart from two sites in Si₃N₄. Where we compared them, HSE06's gaps of such cells lay from about 1.5 eV under measured ones (SiO₂ and AlN) to about 1 over (Nb₂O₅), so whether a level near an edge is in a real film's gap isn't settled.", "check_against_measurements": "In HSE06, eleven vertical levels in amorphous oxides were 0.9 eV from measured absorption, photoemission and detrapping energies (root mean square), which misses our bar of 0.6, though an absorption also has the attraction that these leave out. The error in a change was 1.2 eV, against 2.1 for predicting none. HSE06's thermodynamic levels in two silicate glasses failed against redox potentials in melts: under 80% of pairs were in order, and changes were worse than predicting none. A melt compensates each charge and these cells don't, and the errors follow the defect's charge, by about 1 eV for each unit.", "definitions": "A level is the Fermi level at which two relaxed charges are equal in energy, whatever barrier lies between them. A vertical level keeps the atoms of its first charge, and has no attraction between electron and hole. Each method's edges are its own highest filled and lowest empty levels of the same cell with nothing added. They can be tail states, and they and the film's own traps can lie on the miscoordinated atoms that a fast quench leaves. U is the level at which a charge gains an electron less that at which it loses one. It is given only at sites where every carrier is on or beside the defect, so its mean needn't be the difference of the mean levels. A carrier counts as spread if under about half of it lies in a sphere of 15 atoms' volume. So small a cell can't hold a shallow, hydrogen-like state. A state with no unpaired electron is spin-restricted. Each method has its own state of each charge, which is the lowest that it found, except that one with a spread carrier has to be 0.7 eV lower to count, and one with a carrier trapped elsewhere 0.5 eV. Charges that weren't tried can be lower, as the film itself can trap further carriers. A bond is any contact within 0.45 Å of the covalent radii's sum that no third atom bridges at over 80°. Formation energies have the Fermi level at the method's own valence edge, and exchange atoms with N₂ molecules and O₂ molecules. They leave out what the glass itself gained, where undoing the defect shows a gain. An atom's spin or share is that in its Voronoi cell.", "charges_tried": ["+1", "0", "−1"], "site": "6 of 6", "place_angstrom": [0.28, 0.12, 0.01], "bonds_of_the_O_that_was_there_in_r2scan": "Zr at 2.02, Zr at 2.12, Zr at 2.12 Å", "the_host_cells_atoms_by_number_of_bonds_in_r2scan": {"O": {"2": 3, "3": 46, "4": 23}, "Zr": {"5": 1, "6": 15, "7": 19, "8": 1}}, "structure_before_relaxing_made_from_the_r2scan_host": {"lattice_angstrom": [[10.994, 0.081, 0.074], [0.081, 10.905, 0.126], [0.074, 0.126, 11.398]], "positions_angstrom": {"O1": [4.86, 6.27, 2.72], "O2": [1.33, 9.78, 9.16], "O3": [1.56, 4.63, 2.19], "O4": [8.63, 9.08, 5.44], "O5": [1.15, 8.59, 0.86], "O6": [3.17, 3.55, 7.18], "O7": [1.29, 1.63, 1.76], "O8": [3.25, 0.79, 4.55], "O9": [8.78, 1.88, 11.35], "O10": [1.94, 6.89, 8.3], "O11": [4.23, 0.2, 7.14], "O12": [4.74, 4.0, 4.58], "O13": [1.36, 8.25, 5.72], "O14": [10.68, 7.02, 3.38], "O15": [9.12, 9.49, 0.29], "O16": [6.85, 5.17, 5.95], "O17": [9.93, 2.84, 2.06], "O18": [4.96, 5.86, 8.53], "O19": [7.55, 9.6, 9.31], "O20": [2.74, 5.62, 5.71], "O21": [7.05, 10.8, 6.62], "O22": [7.15, 7.21, 10.56], "O23": [6.08, 8.7, 4.34], "O24": [2.41, 1.27, 8.63], "O25": [8.53, 10.79, 3.04], "O26": [8.61, 3.41, 7.22], "O27": [5.68, 0.13, 3.44], "O28": [7.58, 5.42, 1.07], "O29": [0.25, 1.06, 4.26], "O30": [7.29, 3.99, 10.38], "O31": [9.87, 10.48, 9.27], "O32": [3.7, 9.11, 5.3], "O33": [3.99, 8.4, 8.26], "O34": [10.1, 6.32, 1.08], "O35": [4.88, 6.81, 5.82], "O36": [9.74, 4.17, 11.08], "O37": [2.22, 6.03, 0.09], "O38": [5.79, 3.35, 7.77], "O39": [5.4, 1.76, 5.48], "O40": [8.26, 4.4, 3.23], "O41": [3.13, 10.69, 11.05], "O42": [10.56, 3.95, 4.82], "O43": [4.65, 7.76, 10.76], "O44": [3.84, 3.52, 2.21], "O45": [0.65, 4.57, 8.17], "O46": [1.56, 3.14, 10.99], "O47": [7.77, 1.54, 8.84], "O48": [0.97, 2.34, 6.91], "O49": [8.19, 2.13, 5.07], "O50": [9.76, 0.25, 6.69], "O51": [10.43, 7.45, 10.1], "O52": [6.68, 10.76, 0.66], "O53": [9.17, 5.47, 8.89], "O54": [4.88, 5.27, 11.4], "O55": [10.93, 6.08, 6.26], "O56": [7.51, 7.74, 2.2], "O57": [3.2, 4.48, 9.71], "O58": [2.13, 3.36, 4.54], "O59": [9.99, 8.19, 7.39], "O60": [2.49, 6.91, 3.2], "O61": [8.65, 6.5, 4.8], "O62": [4.62, 2.54, 10.69], "O63": [10.85, 9.64, 4.29], "O64": [10.77, 2.22, 9.39], "O65": [2.59, 9.57, 2.97], "O66": [6.43, 2.47, 2.07], "O67": [5.2, 10.3, 9.78], "O68": [3.85, 0.82, 1.68], "O69": [1.78, 10.8, 6.7], "O70": [5.13, 8.7, 1.71], "O71": [6.96, 8.06, 7.41], "Zr72": [1.81, 3.17, 8.94], "Zr73": [4.86, 4.76, 6.45], "Zr74": [8.81, 6.31, 2.68], "Zr75": [0.59, 2.77, 3.28], "Zr76": [10.78, 2.15, 0.3], "Zr77": [8.27, 11.0, 10.63], "Zr78": [2.06, 10.68, 1.35], "Zr79": [8.59, 9.63, 7.56], "Zr80": [4.85, 0.69, 11.36], "Zr81": [5.99, 8.37, 9.26], "Zr82": [1.09, 4.3, 6.12], "Zr83": [8.92, 3.3, 9.26], "Zr84": [1.01, 6.73, 1.73], "Zr85": [5.31, 10.55, 5.5], "Zr86": [2.97, 1.64, 6.38], "Zr87": [1.74, 10.13, 4.79], "Zr88": [10.83, 6.56, 8.28], "Zr89": [9.38, 0.24, 4.6], "Zr90": [4.16, 8.17, 3.35], "Zr91": [8.58, 4.17, 5.24], "Zr92": [4.9, 2.08, 3.3], "Zr93": [6.91, 7.29, 5.61], "Zr94": [7.09, 1.93, 6.89], "Zr95": [8.93, 6.11, 10.81], "Zr96": [6.99, 9.75, 2.47], "Zr97": [0.28, 0.51, 7.99], "Zr98": [10.95, 9.33, 10.79], "Zr99": [10.35, 7.87, 5.25], "Zr100": [8.01, 3.36, 1.32], "Zr101": [3.33, 10.3, 8.94], "Zr102": [2.94, 4.11, 0.49], "Zr103": [3.01, 7.53, 6.56], "Zr104": [3.26, 4.99, 3.58], "Zr105": [5.44, 4.09, 9.67], "Zr106": [3.37, 6.56, 9.74], "Zr107": [5.81, 6.78, 0.9], "N108": [0.28, 0.12, 0.01]}}, "gap_in_hse06_ev": 5.24, "gap_in_r2scan_ev": 4.07, "levels": [{"charges": "+1/0", "above_valence_edge_in_hse06_ev": 2.78, "below_conduction_edge_in_hse06_ev": 2.46, "above_valence_edge_in_r2scan_ev": 1.84}, {"charges": "0/−1", "above_valence_edge_in_hse06_ev": 2.09, "below_conduction_edge_in_hse06_ev": 3.15, "above_valence_edge_in_r2scan_ev": 1.33}, {"charges": "+1/−1", "above_valence_edge_in_hse06_ev": 2.44, "below_conduction_edge_in_hse06_ev": 2.8, "above_valence_edge_in_r2scan_ev": 1.58}], "vertical_levels": [{"from_charge": "0", "to_charge": "+1", "above_valence_edge_in_hse06_ev": 0.31, "below_conduction_edge_in_hse06_ev": 4.93}, {"from_charge": "0", "to_charge": "−1", "above_valence_edge_in_hse06_ev": 3.3, "below_conduction_edge_in_hse06_ev": 1.94}, {"from_charge": "−1", "to_charge": "0", "above_valence_edge_in_hse06_ev": 0.92, "below_conduction_edge_in_hse06_ev": 4.32}], "u_by_charge_in_hse06_ev": {"0": -0.69}, "states_in_hse06": [{"charge": "+1", "unpaired_electrons": 0, "carriers": "on or beside the defect", "lowest_of_the_charges_tried_at_fermi_levels": "below 2.44 eV", "formation_energy_in_hse06_ev": 2.69, "formation_energy_in_r2scan_ev": 3.57, "correction_included_in_hse06_ev": 0.08, "bonds_of_the_added_N": "O at 1.46, Zr at 2.14, Zr at 2.18, Zr at 2.29 Å", "new_bonds_between_anions": ["O15–N108 at 1.46 Å"], "unpaired_electrons_tried_in_either_method": [0, 2], "starts": {"HSE06": 1, "r²SCAN": 14}, "largest_force_ev_per_angstrom": 0.012, "relaxed_positions_of_atoms_that_moved_over_0.15_angstrom": {"O15": [9.77, 10.14, 0.47], "O30": [7.32, 4.16, 10.25], "O52": [6.82, 10.65, 0.61], "O62": [4.85, 2.36, 10.62], "Zr77": [8.37, 11.14, 10.55], "Zr98": [11.18, 9.27, 10.6], "N108": [-0.11, -0.01, 0.17]}}, {"charge": "0", "unpaired_electrons": 1, "carriers": "on or beside the defect", "formation_energy_in_hse06_ev": 5.47, "formation_energy_in_r2scan_ev": 5.41, "bonds_of_the_added_N": "Zr at 2.10, Zr at 2.14, Zr at 2.21 Å", "atoms_with_most_spin": [{"atom": "N108", "spin": 0.83}], "unpaired_electrons_tried_in_either_method": [1], "starts": {"HSE06": 1, "r²SCAN": 12}, "largest_force_ev_per_angstrom": 0.037, "relaxed_positions_of_atoms_that_moved_over_0.15_angstrom": {"O62": [4.75, 2.45, 10.6]}}, {"charge": "−1", "unpaired_electrons": 0, "lowest_of_the_charges_tried_at_fermi_levels": "above 2.44 eV", "formation_energy_in_hse06_ev": 7.57, "formation_energy_in_r2scan_ev": 6.74, "correction_included_in_hse06_ev": 0.07, "bonds_of_the_added_N": "Zr at 1.98, Zr at 2.06, Zr at 2.07 Å", "unpaired_electrons_tried_in_either_method": [0], "starts": {"HSE06": 1, "r²SCAN": 7}, "largest_force_ev_per_angstrom": 0.03}]}